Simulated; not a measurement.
{"formula": "CaMn2(P2O7)2", "space_group": "P1", "property": "band gap", "method": {"name": "HSE06, without phonons or spin–orbit coupling", "program": "dft", "known_error": "In our tests on 44 magnetic insulators of 3d metals, HSE06 missed the measured gap, mostly an edge of absorption, by 0.7 eV on average, and was usually too wide."}, "notes": ["The least direct gap is taken within one spin.", "Excitations within a partly filled d shell can absorb light far below this gap.", "Coordinates of k are in the reciprocal axes of the conventional cell.", "The remaining notes are on the crystal's structure and ground state.", "r²SCAN+U can choose the wrong magnetic order, or give one to a crystal that really has none."], "caution": "The crystal's structure or ground state is in some doubt; see the notes after the results.", "structure": {"cell": {"a": 5.108, "b": 6.163, "c": 9.363, "alpha": 102.34, "beta": 98.05, "gamma": 105.08}, "sites": [["Ca", "1a", 0.0037, 0.0031, 0.0024], ["Mn", "1a", 0.4565, 0.4939, 0.3357], ["Mn", "1a", 0.9039, 0.9721, 0.6042], ["P", "1a", 0.0449, 0.4974, 0.586], ["P", "1a", 0.3275, 0.969, 0.3632], ["P", "1a", 0.4255, 0.8991, 0.82], ["P", "1a", 0.917, 0.5557, 0.1197], ["O", "1a", 0.0877, 0.394, 0.147], ["O", "1a", 0.1016, 0.8246, 0.2169], ["O", "1a", 0.187, 0.0103, 0.4925], ["O", "1a", 0.1972, 0.4653, 0.4603], ["O", "1a", 0.2186, 0.0309, 0.7933], ["O", "1a", 0.2642, 0.6294, 0.7365], ["O", "1a", 0.4735, 0.1867, 0.3216], ["O", "1a", 0.5108, 0.9246, 0.9843], ["O", "1a", 0.5334, 0.8315, 0.3898], ["O", "1a", 0.658, 0.5091, 0.185], ["O", "1a", 0.686, 0.961, 0.7562], ["O", "1a", 0.8428, 0.6382, 0.557], ["O", "1a", 0.8698, 0.593, 0.9676], ["O", "1a", 0.8779, 0.2722, 0.6106]], "relaxed_in": "r²SCAN+U (U = 1.7 eV on Mn)", "starting_structure": "a calculated one from the Materials Project"}, "values": {"band_gap_eV": 2.91, "gap_type": "indirect", "valence_top_at": "zone-boundary point k = (0, 0.5, −0.5)", "conduction_bottom_at": "zone-boundary point k = (0.5, 0, −0.5)", "least_direct_gap_eV": 2.97, "least_direct_gap_at": "zone-boundary point k = (0, 0, 0.5)", "sizes_of_the_largest_moments_within_atomic_spheres_μB": {"Mn": 3.29}}, "ground_state": {"method": "r²SCAN+U", "program": "dft", "energy_above_hull_meV_per_atom": 49, "band_gap_eV": 1.36, "magnetic_order": "ferromagnetic", "kind_of_order_is_decided_in_this_method": false}, "notes_on_the_results": {"notes": ["Both edges belong to the majority spin.", "The remaining notes are on the crystal's structure and ground state.", "Another structure of this formula, one from the Materials Project in space group P1 too but with its atoms arranged differently, lies 22 meV per atom below the crystal.", "The magnetic order is undecided, since the lowest states are too close to rank with confidence.", "The gap depends on the order: in r²SCAN+U and on the same k-points, another state, with opposed spins and no net moment, has a gap that is 0.05 eV wider."]}, "run_times": {"this_property": ["HSE06 single point with band energies (21 atoms, 24 k-points, bands at 5 k-points, spin-polarised): 67 s on 16 vCPUs (AMD EPYC)."]}}